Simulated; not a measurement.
{"formula": "C20H26Cl6N6O4Pu", "space_group": "P-1", "property": "refractive index and optical absorption", "method": {"name": "r²SCAN+rVV10 by independent particles, moved to HSE06's gap, without excitons, local fields, phonons or spin–orbit coupling", "program": "dft", "known_error": "In our tests on three crystals of molecules or rare-gas atoms the refractive index was 6 to 9% too high, partly because their relaxed cells are denser than the measured ones."}, "notes": ["The onsets rest on HSE06's gap, which is too narrow in such crystals, and leave out excitons, which lower a real edge and so take back much of that error, or reverse it. In our two tests, that gap lay 0.3 and 0.4 eV above the measured edge of absorption.", "Coordinates of k are in the reciprocal axes of the conventional cell.", "The remaining notes are on the crystal's structure and ground state.", "The ground state's two gaps alone don't show whether spin–orbit coupling has inverted the bands.", "With spin–orbit coupling a gap in r²SCAN+rVV10 is usually too narrow, unless the bands are inverted, so it needn't be nearer the real one than the gap without."], "caution": "Some of these results are doubtful; see the notes after them.", "values": {"refractive_index_at_long_wavelengths": 1.75, "electronic_permittivity": 3.06, "refractive_index_at_589_nm": 1.78, "refractive_index_at_589_nm_by_polarisation": {"at 15° from a": 1.6, "at 34° from b": 1.78, "at 50° from c": 1.96}, "birefringence_at_long_wavelengths": 0.318, "birefringence_at_589_nm": 0.353, "abbe_number": null, "onset_of_direct_absorption_at_1_per_μm_eV": 3.86, "onset_above_band_gap_eV": 1.15, "onset_of_direct_absorption_at_10_per_μm_eV": 4.56, "direct_absorption_at_589_nm_per_μm": 0, "efficiency_of_an_ideal_solar_cell_0.5_μm_thick_by_direct_absorption_percent": 0.2}, "structure": {"cell": {"a": 6.894, "b": 9.667, "c": 11.393, "alpha": 72.03, "beta": 72.38, "gamma": 77.76}, "sites": [["N", "2i", 0.2384, 0.0153, 0.4317], ["N", "2i", 0.2938, 0.5863, 0.6442], ["N", "2i", 0.3272, 0.3751, 0.012], ["H", "2i", 0.1414, 0.3221, 0.6252], ["H", "2i", 0.1522, 0.7048, 0.8535], ["H", "2i", 0.1895, 0.5638, 0.0686], ["H", "2i", 0.1956, 0.9383, 0.2914], ["H", "2i", 0.2181, 0.6788, 0.4203], ["H", "2i", 0.2314, 0.1242, 0.3765], ["H", "2i", 0.2397, 0.3581, 0.4772], ["H", "2i", 0.286, 0.0806, 0.5763], ["H", "2i", 0.2927, 0.512, 0.5958], ["H", "2i", 0.3283, 0.8303, 0.7125], ["H", "2i", 0.332, 0.3236, 0.105], ["H", "2i", 0.4281, 0.3121, 0.7278], ["H", "2i", 0.4521, 0.1876, 0.9504], ["Pu", "1a", 0, 0, 0], ["C", "2i", 0.221, 0.9069, 0.3859], ["C", "2i", 0.2279, 0.5934, 0.8672], ["C", "2i", 0.234, 0.7646, 0.4581], ["C", "2i", 0.2437, 0.5165, 0.9878], ["C", "2i", 0.2705, 0.7303, 0.58], ["C", "2i", 0.2716, 0.9869, 0.5477], ["C", "2i", 0.2903, 0.8466, 0.6237], ["C", "2i", 0.3009, 0.5222, 0.7687], ["C", "2i", 0.3782, 0.3725, 0.7996], ["C", "2i", 0.3914, 0.3018, 0.9215], ["O", "2i", 0.0668, 0.1081, 0.0754], ["O", "2i", 0.2617, 0.3555, 0.5592], ["Cl", "2i", 0.0792, 0.7668, 0.1832], ["Cl", "2i", 0.2295, 0.3418, 0.3005], ["Cl", "2i", 0.3815, 0.9661, 0.8622]], "relaxed_in": "r²SCAN+rVV10", "starting_structure": "a measured one from the Crystallography Open Database"}, "ground_state": {"method": "r²SCAN+rVV10", "program": "dft", "energy_above_hull_meV_per_atom": 234, "magnetic_order": "none"}, "notes_on_the_results": {"notes": ["Every transition is moved up by 2.20 eV, which makes the least direct gap 2.71 eV, as in HSE06. That is also its band gap.", "The transition across r²SCAN+rVV10's least direct gap, at the zone-boundary point k = (0, 0, 0.5), is forbidden or nearly so: its Kane energy 2|p|²/m is under 0.01 eV. The first transition at that point whose mean Kane energy is 1 eV or more lies 2.79 eV higher.", "Direct absorption that is under 1 per μm, but can still matter in a thick piece, begins at the least direct gap of 2.71 eV.", "Some polarisation reaches 1 per μm at 3.83 eV, but from 4.03 to 4.20 eV none does, and only at 5.75 eV do they all. The first polarisation lies at 56° from b and the last at 35° from b, 89° apart. In between, the strongest absorption falls back to 0.00 per μm, at 4.10 eV.", "Up to 10 eV, the mean ε₂, smoothed by 0.1 eV, has 6 peaks, of which the lowest in energy and the most prominent are 0.70 at 4.6 eV, 6.5 at 5.5 eV, 1.9 at 8.0 eV and 2.1 at 9.3 eV.", "The mean index rises by 0.0282 from 656 to 486 nm, for an Abbe number of 27.9, which doesn't count, since the crystal absorbs at or near those wavelengths.", "Sunlight (AM1.5G) offers 3.9 mA/cm² above the band gap of 2.71 eV, of which a film 500 nm thick on a mirror, with no reflection at its front, absorbs 0.1. With only the radiative loss of a perfect absorber with that gap, a film's efficiency would be 0.2%. That is as uncertain as the absorption near the edge.", "The shift exceeds the gap that it corrects, so the strength of the absorption near the edge is uncertain. Local fields, which are strong in a molecule or a molecular ion, would lower the index most along its bonds, and can halve the birefringence, though they hardly changed a carbonate's. If p, d or f levels of Pu form a band edge, spin–orbit coupling mixes them, which can brighten a weak or forbidden transition, though not one that parity forbids, and can shrink the spread between polarisations. r²SCAN+rVV10 misplaces the f levels of Pu, so the transitions from or to them are unreliable.", "Spin–orbit coupling, which is left out, narrows the least direct gap by 0.37 eV, and may move the onsets by as much. A solar cell's efficiency could be far from this one.", "A weaker band lies below the main absorption, and the onset at 1 per μm may be either's.", "The remaining notes are on the crystal's structure and ground state.", "In our tests on crystals of molecules, so narrow a gap in r²SCAN+rVV10 was typically 25 to 40% narrower than HSE06's, which may itself be too narrow."]}, "run_times": {"this_property": ["HSE06 single point with band energies (63 atoms, 18 k-points, bands at 7 k-points): 11 min on 32 vCPUs (Intel Xeon).", "r²SCAN+rVV10 single point with independent-particle optics, 2 runs (63 atoms, 60 k-points): 6.7 min (1 k-point for the optics, 89 empty bands) and 29 min (172 empty bands, k·p interpolation between the k-points) on 16 vCPUs (Intel Xeon).", "Together these used 15 vCPU-hours."]}}